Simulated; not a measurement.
{"formula": "La3IrSn", "space_group": "Pnma", "property": "relaxed structure and formation energy", "method": {"name": "r²SCAN", "program": "our DFT code", "known_error": "On alloys and other crystals with few anions or none in our tests, it missed measured formation enthalpies by 0.05 eV per atom and volumes by 1.5% on average. Its competing phases and elements may have used any of our builds. Put on one zero, their energies agreed within 0.13 meV per atom in nine of ten, but about one magnetic run in fifty ended in another state."}, "notes": ["The values with spin–orbit coupling rest on a further run, with no atom moved. All the others leave it out. In our tests on six compounds, our DFT code and VASP differed by 0.01 eV per atom on average in the coupling's effect on the formation energy.", "The hull is built from a list of measured and predicted phases of these elements, in the same method. Most of those were relaxed by a learned potential and then loosely by DFT, which in a few left the potential's cell as it was.", "In our tests the cohesive energies of 22 transition metals missed by 0.4 eV per atom on average, and a compound carries its elements' errors in proportion.", "The states at the Fermi level are averaged over about 0.1 eV.", "A label such as La1 counts that element's sites, in the structure's order.", "The formation energy is relative to double hcp La, fcc Ir and grey Sn.", "r²SCAN puts grey tin, the reference for Sn, about 0.1 eV per atom too far below white tin, the metal (against the real difference in Mehl et al., arXiv:2010.07168). So a metal's formation energy can be about 0.1 eV too high for each Sn atom, as our fit to measured intermetallics also finds, with a wide scatter. That changes its energy above the hull only where elemental Sn is a competing phase."], "structure": {"cell": {"a": 8.599, "b": 4.689, "c": 15.384}, "sites": [["La", "4c", 0.0232, 0.25, 0.1068], ["La", "4c", 0.1464, 0.25, 0.5076], ["La", "4c", 0.3135, 0.25, 0.7877], ["Ir", "4c", 0.1736, 0.25, 0.9419], ["Sn", "4c", 0.4062, 0.25, 0.1747]], "relaxed_in": "r²SCAN", "before_relaxation": {"source": "a calculated one from the Alexandria database", "space_group": "Pnma", "cell": {"a": 8.588, "b": 4.685, "c": 15.357}, "sites": [["La", "4c", 0.0195, 0.25, 0.1074], ["La", "4c", 0.146, 0.25, 0.5089], ["La", "4c", 0.3174, 0.25, 0.7858], ["Ir", "4c", 0.1762, 0.25, 0.9426], ["Sn", "4c", 0.4043, 0.25, 0.1743]]}}, "values": {"formation_energy_eV_per_atom": -0.856, "energy_above_hull_meV_per_atom": 0, "cohesive_energy_eV_per_atom": 5.29, "band_gap_eV": 0.0, "states_at_fermi_level_per_eV_per_atom": 0.68, "unenhanced_sommerfeld_coefficient_mJ_per_K2_per_mol_of_atoms": 1.6, "density_g_per_cm3": 7.79, "volume_Å3_per_atom": 31.01, "magnetic_order": "none", "formation_energy_with_spin_orbit_eV_per_atom": -0.843, "band_gap_with_spin_orbit_eV": 0.0, "states_at_fermi_level_with_spin_orbit_per_eV_per_atom": 0.72, "dimensions_of_bonding": 3, "is_polar": false, "nearest_neighbours_Å": {"La–Ir": 2.66, "La–Sn": 3.41}, "neighbours": {"La1": "3 Ir (1 at 2.85 and 2 at 2.99 Å), 2 Sn at 3.46 and 3.51 Å and 9 La at 3.69 to 4.06 Å", "La2": "2 Ir at 2.99 Å (103° apart), 5 La (2 at 3.45, 1 at 3.69 and 2 at 3.99 Å) and 3 Sn (1 at 3.48 and 2 at 3.51 Å)", "La3": "1 Ir at 2.66 Å, 4 Sn (2 at 3.41 and 2 at 3.48 Å) and 2 La at 3.90 Å", "Ir": "6 La (1 at 2.66, 1 at 2.85 and 4 at 2.99 Å) [octahedron, uneven bonds, angles 76 to 103°]", "Sn": "9 La at 3.41 to 3.51 Å"}, "lowest_mixture_of_other_formulas": [{"formula": "La5IrSn2", "space_group": "Pbam", "share_of_atoms": 0.8, "formation_energy_eV_per_atom": -0.85, "structure_is_from": "Alexandria"}, {"formula": "LaIr", "space_group": "P6_3/mmc", "share_of_atoms": 0.2, "formation_energy_eV_per_atom": -0.8, "structure_is_from": "Alexandria"}], "energy_above_that_mixture_meV_per_atom": -15}, "notes_on_the_results": {"notes": ["DFT reaches this structure both by itself and after a learned potential has taken the relaxation's first steps. No distortion of lower symmetry was looked for, except any that an order of spins or orbitals brings, so the crystal may be unstable against one.", "Another structure of this formula, one built by analogy with a form of La₃RhSn, in space group Pnma too but with its atoms arranged differently, lies 6 meV per atom above the crystal.", "No lower state came from starting with parallel or opposed spins."]}, "run_times": {"relaxation_and_ground_state": ["The learned potential PET-MAD, first guess at the structure, which DFT may not use (20 atoms): 11 s on 4 vCPUs (AMD EPYC).", "Our DFT code, r²SCAN single point, 13 runs (20 atoms): from 33 s (60 k-points, light settings) to 2.2 min (60 k-points, spin-polarised, light settings) on 4 vCPUs, summing to 18 min.", "Our DFT code, r²SCAN relaxation, 2 runs (20 atoms): 59 s (24 k-points, 5 steps) and 79 s (64 k-points, 7 steps) on 4 vCPUs.", "Our DFT code, r²SCAN single point with band energies (20 atoms, 72 k-points, bands at 98 k-points): 3.4 min on 4 vCPUs (Intel Xeon 6975P-C).", "Our DFT code, r²SCAN single point with density of states (20 atoms, 30 k-points, 240-point k-mesh for the density of states): 2.8 min on 4 vCPUs (Intel Xeon Platinum 8175M).", "Our DFT code, r²SCAN+SOC single point with density of states (20 atoms, 30 k-points, 240-point k-mesh for the density of states): 99 s on 16 vCPUs (Intel Xeon 6975P-C).", "Together these used 2.2 vCPU-hours."]}}